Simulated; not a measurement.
{"formula": "Cs2GaAlSe4", "space_group": "C2", "property": "refractive index and optical absorption", "method": {"name": "r²SCAN+rVV10 by independent particles, moved to HSE06's gap, without excitons, local fields, phonons or spin–orbit coupling", "program": "dft", "known_error": "In our tests on 54 crystals with direct gaps over 1.2 eV, it missed the refractive index measured below the gap by 3% on average, while Abbe numbers were about a quarter too high, and absorption near the edge was often only half the measured."}, "notes": ["The onsets share the error of HSE06's gap. In our tests on 150 semiconductors to which it gave 1 to 4 eV, HSE06 missed the measured gap by 0.3 eV on average, and was up to about 1 eV too narrow in ionic ones.", "The remaining notes are on the crystal's structure and ground state.", "The gap in r²SCAN+rVV10 is typically 20 to 30% too narrow, by our tests."], "values": {"refractive_index_at_long_wavelengths": 2.07, "electronic_permittivity": 4.29, "refractive_index_at_589_nm": 2.15, "refractive_index_at_589_nm_by_polarisation": {"perpendicular to the bc plane": 2.11, "along b": 2.12, "along c": 2.22}, "birefringence_at_long_wavelengths": 0.104, "birefringence_at_589_nm": 0.114, "abbe_number": 19, "onset_of_direct_absorption_at_1_per_μm_eV": 3.98, "onset_above_band_gap_eV": 0.34, "onset_of_direct_absorption_at_10_per_μm_eV": 4.25, "direct_absorption_at_589_nm_per_μm": 0, "efficiency_of_an_ideal_solar_cell_0.5_μm_thick_by_direct_absorption_percent": 0.1}, "structure": {"cell": {"a": 7.607, "b": 12.534, "c": 6.09, "beta": 113.55}, "sites": [["Cs", "2a", 0, 0, 0], ["Cs", "2b", 0, 0.283, 0.5], ["Ga", "2a", 0, 0.6388, 0], ["Al", "2b", 0, 0.6442, 0.5], ["Se", "4c", 0.1876, 0.5361, 0.3503], ["Se", "4c", 0.1865, 0.7476, 0.8455]], "relaxed_in": "r²SCAN+rVV10", "starting_structure": "a calculated one from the Open Quantum Materials Database"}, "ground_state": {"method": "r²SCAN+rVV10", "program": "dft", "energy_above_hull_meV_per_atom": 14, "magnetic_order": "none"}, "notes_on_the_results": {"notes": ["Every transition is moved up by 0.54 eV, which makes the least direct gap 3.67 eV, as in HSE06. The band gap in HSE06 is 3.64 eV, and without phonons nothing is absorbed between the two.", "The transition across r²SCAN+rVV10's least direct gap, at Γ, is forbidden or nearly so: its Kane energy 2|p|²/m is under 0.01 eV. The first transition at that point whose mean Kane energy is 1 eV or more lies 0.34 eV higher.", "Direct absorption that is under 1 per μm, but can still matter in a thick piece, begins at the least direct gap of 3.67 eV.", "Some polarisation reaches 1 per μm at 3.94 eV, and at 4.06 eV all of them do, a spread of 0.12 eV. The first polarisation lies along b and the last nearly perpendicular to the ab plane, 90° apart.", "Up to 11 eV, the mean ε₂, smoothed by 0.1 eV, has peaks of 9.0 at 6.5 eV and 6.6 at 7.8 eV."]}, "run_times": {"this_property": ["HSE06 single point with band energies (8 atoms, 3×3×3 k-mesh, bands at 12 k-points): 23 s on 16 vCPUs (AMD EPYC).", "r²SCAN+rVV10 single point with independent-particle optics (8 atoms, 80 k-points, 96 bands, k·p interpolation between the k-points): 78 s on 4 vCPUs (Intel Xeon).", "r²SCAN+rVV10 single point with independent-particle optics (8 atoms, 80 k-points, 1 k-point for the optics, 20 empty bands): 46 s on 4 vCPUs (Intel Xeon).", "Together these used 14 vCPU-minutes."]}}